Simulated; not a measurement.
{"material": "amorphous SiO₂/largely crystalline HfO₂ with an oxide layer of 50% Ge and 50% Lu", "family": "dipole layers between amorphous silica and largely crystalline hafnia", "design": {"dopant": "Ge", "codopant": "Lu", "share": 50}, "added_cations_1e14_per_cm2": {"Ge": 3.63, "Lu": 3.63}, "method": "Learned potentials made this structure. NEP89 quenched the two films, and PET-MAD relaxed them, and then, with every mass set to 25 u, melted the middle of the stack at 5000 K, held it at 3200 K for 4.5 ps, cooled it to 1400 K in 9 ps and then to 100 K, and relaxed it. r²SCAN at 500 eV (PAW, Γ point, dipole correction) then relaxed it for up to 12 steps, towards 0.12 eV/Å. Atoms tagged 0 stayed where the potentials put them, and those tagged 2 moved as one body. The undoped stacks' and crystalline oxides' values were calculated beforehand in the DFT code, with the same PAW files. A threshold shift is the vacuum step of a blank, which is the same stack with a layer of HfO₂, less this stack's.", "check_against_measurements": "This method missed its check: for six elements, differences between mean shifts were 0.32 V off, where 0.25 was allowed and predicting no change gives 0.44. That supports a large change's direction, and not its size. The other quantities are unchecked. No measured shift was compared for Ge. No measured shift was compared for Lu.", "limits": "There is no silicon channel, gate metal or fixed charge, and the layer was put at the interface by hand. The potentials have no explicit long-range electrostatics. PET-MAD's energies favour large dipoles more than r²SCAN's do, so it probably exaggerates differences between layers. The slab's free faces can set its gap. The melt's height is fixed by an assumed volume for each oxide, which the added thickness mostly repeats.", "note": "This is one small glass. Its step scatters from glass to glass by 0.6 to 1.2 V, depending on the layer, so only the mean of many is a prediction. A state's shares are as the DFT code divides it among the atoms, and another division would give other shares.", "zero_of_the_shifts": "The blank only adds HfO₂ to HfO₂, which should shift nothing, yet its vacuum step lies 0.26 ± 0.05 V from that of the stack with no layer, for an unknown cause. So the zero of these shifts is unsure by about that much, and those from the blank were mostly more negative than the measured ones. This layer's mean shift is negative from the blank and positive from the stack with no layer, so the calculation doesn't show which way it moves a threshold.", "threshold_shift_of_all_cells_V": {"mean": -0.124, "standard_error": 0.075, "cells": 124, "mean_from_the_stack_with_no_layer": 0.142}, "r2SCAN": {"vacuum_step_hafnia_less_silica_eV": -1.978, "slab_gap_eV": 3.82, "highest_filled_state_shares": {"Si": 0.03, "O": 0.94, "Hf": 0.0, "Lu": 0.03, "Ge": 0.0}, "lowest_empty_state_shares": {"Si": 0.02, "O": 0.59, "Hf": 0.12, "Lu": 0.06, "Ge": 0.21}, "threshold_shift_V": 0.199, "largest_force_left_eV_per_angstrom": 0.068, "dopants": {"Ge": {"effective_coordination_number": 3.94, "oxygen_bond_angstrom": 1.75, "share_of_its_oxygens_on_Si": 0.38, "share_of_its_oxygens_on_Hf": 0.23}, "Lu": {"effective_coordination_number": 4.8, "oxygen_bond_angstrom": 2.162, "share_of_its_oxygens_on_Si": 0.38, "share_of_its_oxygens_on_Hf": 0.44}}, "Si_O_Si_bridges": 43, "oxygens_on_one_Si": 10, "O_O_bonds": 0}, "structure_from_the_learned_potentials": {"cell_angstrom": [10.5, 10.5, 29.0], "elements": "Si O O Si O O O O O O O O O O Si O O O O Si O Si O Si O O O Si O O Si O Si Si O O O O O Si O O Si Si Si Si Si O O O O O O Si Si O O O Si Si Si Si O O O O O O Si Si O O O O O Hf O O Hf Hf O O O Hf Hf O Hf O Hf O O Hf O O O O O O O O O O Hf Hf O Hf O Hf Hf Hf O O Hf O O O O O O O O Hf O O O O O O Hf O O Hf O Hf Hf O Hf O Hf Hf Hf O O O Lu O O Lu O Ge O O O Ge O O O Lu O O O Lu Ge O Ge O", "tags": "0110000011001011011111110101001001100110111010111110011011000011000001101222211212122212221112222212212111211111211122111211212112221111222121221111111111111111111111", "positions_angstrom": [[5.218, 5.362, 7.996], [10.444, 6.475, 12.492], [8.081, 3.888, 9.3], [4.324, 3.213, 6.107], [1.137, 1.319, 5.923], [6.629, 0.207, 6.125], [0.399, 10.289, 8.077], [4.559, 6.758, 7.437], [1.394, 3.686, 10.257], [2.382, 0.138, 12.475], [2.836, 3.386, 5.465], [2.194, 7.564, 6.653], [0.348, 8.189, 10.271], [7.838, 1.337, 8.243], [1.18, 2.46, 9.233], [7.694, 6.705, 8.958], [4.456, 1.588, 6.236], [8.736, 9.227, 9.19], [4.82, 7.027, 11.931], [7.959, 1.465, 12.489], [5.229, 5.555, 9.595], [4.712, 9.613, 9.397], [4.161, 10.48, 10.643], [6.012, 3.834, 13.271], [0.028, 6.51, 5.505], [7.205, 10.237, 15.615], [10.154, 7.907, 7.658], [9.888, 7.044, 11.083], [5.563, 3.87, 5.231], [4.366, 4.037, 7.53], [0.391, 5.28, 13.574], [4.326, 9.26, 6.284], [7.028, 4.199, 5.933], [8.702, 5.387, 8.944], [7.624, 7.803, 14.541], [3.38, 8.829, 8.649], [7.637, 2.713, 6.141], [8.378, 7.721, 11.213], [3.203, 2.434, 11.625], [1.472, 2.885, 6.202], [3.33, 5.053, 11.326], [6.089, 8.719, 9.772], [4.461, 7.596, 13.415], [0.607, 7.782, 6.335], [2.333, 3.817, 11.565], [0.201, 0.11, 6.456], [7.652, 8.147, 9.771], [5.948, 4.659, 11.881], [1.874, 1.126, 9.878], [6.743, 4.589, 14.459], [2.968, 8.181, 13.669], [1.792, 2.91, 7.793], [9.182, 0.542, 6.144], [4.835, 5.576, 11.164], [8.522, 2.302, 9.391], [9.522, 5.233, 7.554], [4.427, 3.573, 13.648], [10.097, 2.236, 9.064], [10.381, 8.952, 8.89], [7.81, 1.194, 6.641], [5.103, 0.162, 6.677], [3.623, 8.076, 7.224], [9.778, 5.754, 10.104], [8.258, 1.716, 10.907], [5.194, 0.178, 8.285], [0.514, 9.245, 5.62], [6.644, 5.122, 7.228], [0.252, 3.848, 5.728], [9.777, 5.136, 5.967], [2.863, 0.884, 11.164], [1.372, 4.181, 12.828], [8.309, 4.967, 5.245], [0.307, 1.992, 19.916], [5.506, 8.531, 21.944], [5.507, 5.812, 21.76], [2.009, 7.066, 23.342], [2.008, 5.813, 21.76], [3.89, 3.669, 16.375], [9.066, 6.037, 19.617], [5.504, 1.811, 23.333], [7.257, 9.899, 20.092], [3.754, 0.518, 23.698], [3.716, 9.956, 20.035], [7.255, 9.649, 22.23], [0.256, 4.404, 22.247], [2.003, 3.286, 21.951], [3.594, 8.877, 18.156], [7.252, 2.958, 23.767], [9.002, 1.811, 23.336], [9.005, 3.289, 21.955], [8.934, 9.913, 18.165], [3.596, 3.554, 18.319], [9.034, 2.142, 18.234], [7.254, 8.213, 23.764], [1.999, 0.563, 21.747], [9.009, 5.817, 21.766], [9.002, 0.564, 21.747], [2.007, 8.533, 21.944], [9.02, 7.401, 18.018], [0.253, 2.958, 23.769], [5.504, 0.56, 21.746], [9.188, 1.79, 13.533], [3.755, 4.401, 22.24], [2.033, 0.911, 19.706], [0.198, 4.663, 20.068], [5.602, 5.986, 19.523], [3.757, 8.215, 23.762], [2.055, 6.155, 19.572], [7.373, 3.316, 18.494], [0.185, 3.387, 18.388], [7.276, 7.207, 19.951], [3.908, 7.204, 19.391], [5.506, 7.065, 23.343], [4.78, 6.675, 14.675], [6.159, 6.98, 17.658], [7.184, 1.945, 19.965], [7.252, 0.516, 23.703], [3.759, 5.77, 23.715], [1.912, 2.176, 17.957], [5.521, 9.628, 18.192], [2.567, 1.537, 14.921], [3.756, 9.649, 22.226], [7.33, 4.669, 20.082], [3.911, 1.942, 19.536], [7.256, 5.77, 23.72], [0.224, 9.928, 20.061], [9.006, 8.536, 21.952], [1.904, 10.116, 18.196], [9.025, 0.757, 19.686], [5.506, 3.285, 21.948], [0.264, 5.77, 23.723], [2.002, 1.811, 23.334], [8.985, 4.64, 18.088], [5.572, 0.658, 19.597], [7.326, 8.533, 18.445], [0.468, 9.196, 16.238], [0.257, 9.651, 22.228], [0.251, 0.516, 23.703], [9.008, 7.068, 23.348], [0.138, 8.686, 18.266], [7.255, 4.403, 22.245], [3.362, 9.321, 16.167], [3.753, 2.959, 23.764], [0.26, 8.214, 23.762], [1.881, 7.702, 15.552], [5.112, 1.326, 15.074], [7.756, 2.646, 15.89], [3.593, 10.232, 14.115], [5.563, 4.362, 18.256], [9.276, 2.905, 14.901], [5.36, 9.056, 13.55], [0.315, 7.206, 19.782], [1.086, 5.968, 14.821], [6.594, 1.313, 16.037], [9.57, 4.454, 14.15], [1.908, 4.724, 18.17], [0.001, 2.524, 16.095], [6.572, 6.318, 15.56], [6.709, 2.391, 12.937], [6.127, 1.687, 17.69], [3.733, 4.754, 20.058], [1.243, 0.754, 16.355], [3.889, 2.676, 15.011], [7.62, 10.378, 12.748], [7.082, 9.338, 14.053], [1.958, 7.506, 17.815]]}, "structure_after_r2SCAN": {"cell_angstrom": [10.5, 10.5, 29.0], "elements": "Si O O Si O O O O O O O O O O Si O O O O Si O Si O Si O O O Si O O Si O Si Si O O O O O Si O O Si Si Si Si Si O O O O O O Si Si O O O Si Si Si Si O O O O O O Si Si O O O O O Hf O O Hf Hf O O O Hf Hf O Hf O Hf O O Hf O O O O O O O O O O Hf Hf O Hf O Hf Hf Hf O O Hf O O O O O O O O Hf O O O O O O Hf O O Hf O Hf Hf O Hf O Hf Hf Hf O O O Lu O O Lu O Ge O O O Ge O O O Lu O O O Lu Ge O Ge O", "tags": "0110000011001011011111110101001001100110111010111110011011000011000001101222211212122212221112222212212111211111211122111211212112221111222121221111111111111111111111", "positions_angstrom": [[5.218, 5.362, 7.996], [10.602, 6.564, 12.415], [8.066, 3.911, 9.276], [4.324, 3.213, 6.107], [1.137, 1.319, 5.923], [6.629, 0.207, 6.125], [0.399, 10.289, 8.077], [4.559, 6.758, 7.437], [1.459, 3.702, 10.249], [2.3, 0.087, 12.412], [2.836, 3.386, 5.465], [2.194, 7.564, 6.653], [0.386, 8.207, 10.25], [7.838, 1.337, 8.243], [1.182, 2.492, 9.219], [7.703, 6.725, 8.957], [4.456, 1.588, 6.236], [8.745, 9.234, 9.197], [5.066, 6.963, 11.873], [8.202, 1.486, 12.39], [5.299, 5.573, 9.557], [4.714, 9.606, 9.391], [4.142, 10.465, 10.648], [6.26, 3.841, 13.094], [0.028, 6.51, 5.505], [7.421, 10.305, 15.475], [10.154, 7.907, 7.658], [9.927, 7.072, 11.042], [5.563, 3.87, 5.231], [4.366, 4.037, 7.53], [0.55, 5.383, 13.475], [4.326, 9.26, 6.284], [7.028, 4.199, 5.933], [8.698, 5.403, 8.934], [7.944, 7.855, 14.449], [3.38, 8.829, 8.649], [7.637, 2.713, 6.141], [8.409, 7.726, 11.211], [3.213, 2.376, 11.619], [1.472, 2.885, 6.202], [3.501, 4.989, 11.301], [6.099, 8.737, 9.781], [4.76, 7.62, 13.316], [0.607, 7.782, 6.335], [2.435, 3.81, 11.529], [0.201, 0.11, 6.456], [7.661, 8.158, 9.775], [6.205, 4.616, 11.686], [1.834, 1.132, 9.852], [6.96, 4.62, 14.273], [3.264, 8.215, 13.459], [1.792, 2.91, 7.793], [9.182, 0.542, 6.144], [4.999, 5.525, 11.12], [8.549, 2.342, 9.32], [9.522, 5.233, 7.554], [4.664, 3.616, 13.396], [10.113, 2.323, 8.973], [10.381, 8.952, 8.89], [7.81, 1.194, 6.641], [5.103, 0.162, 6.677], [3.623, 8.076, 7.224], [9.78, 5.76, 10.1], [8.395, 1.728, 10.819], [5.194, 0.178, 8.285], [0.514, 9.245, 5.62], [6.644, 5.122, 7.228], [0.252, 3.848, 5.728], [9.777, 5.136, 5.967], [2.807, 0.853, 11.122], [1.507, 4.234, 12.796], [8.309, 4.967, 5.245], [0.573, 2.218, 19.575], [5.769, 8.775, 21.598], [5.77, 6.056, 21.413], [2.272, 7.311, 22.995], [2.271, 6.057, 21.413], [4.134, 3.798, 16.073], [9.306, 6.259, 19.264], [5.767, 2.055, 22.987], [7.517, 10.132, 19.746], [4.017, 0.762, 23.351], [3.964, 10.174, 19.695], [7.518, 9.893, 21.884], [0.519, 4.648, 21.901], [2.266, 3.53, 21.605], [3.85, 9.079, 17.825], [7.516, 3.203, 23.421], [9.266, 2.055, 22.989], [9.269, 3.534, 21.608], [9.204, 10.152, 17.838], [3.854, 3.759, 18.008], [9.277, 2.38, 17.937], [7.518, 8.457, 23.417], [2.262, 0.807, 21.4], [9.273, 6.062, 21.419], [9.266, 0.808, 21.4], [2.271, 8.777, 21.597], [9.26, 7.625, 17.682], [0.516, 3.202, 23.422], [5.767, 0.804, 21.399], [9.464, 1.901, 13.357], [4.019, 4.645, 21.894], [2.289, 1.123, 19.359], [0.441, 4.893, 19.716], [5.856, 6.222, 19.192], [4.02, 8.459, 23.416], [2.304, 6.369, 19.231], [7.608, 3.529, 18.169], [0.445, 3.6, 18.04], [7.535, 7.45, 19.626], [4.154, 7.426, 19.07], [5.77, 7.309, 22.996], [5.09, 6.762, 14.609], [6.386, 7.223, 17.39], [7.427, 2.174, 19.647], [7.516, 0.761, 23.356], [4.022, 6.014, 23.368], [2.174, 2.379, 17.627], [5.763, 9.85, 17.868], [2.802, 1.631, 14.617], [4.02, 9.894, 21.88], [7.585, 4.902, 19.738], [4.16, 2.166, 19.232], [7.52, 6.014, 23.374], [0.49, 10.158, 19.725], [9.27, 8.78, 21.606], [2.157, 10.315, 17.856], [9.278, 0.993, 19.354], [5.769, 3.53, 21.602], [0.527, 6.015, 23.377], [2.266, 2.055, 22.988], [9.208, 4.87, 17.719], [5.816, 0.88, 19.27], [7.579, 8.777, 18.111], [0.687, 9.379, 15.926], [0.521, 9.896, 21.882], [0.514, 0.761, 23.357], [9.272, 7.312, 23.002], [0.383, 8.902, 17.953], [7.518, 4.648, 21.899], [3.597, 9.474, 15.842], [4.017, 3.203, 23.417], [0.524, 8.458, 23.415], [2.066, 7.863, 15.272], [5.325, 1.389, 14.855], [7.992, 2.719, 15.673], [3.842, 10.3, 13.823], [5.823, 4.608, 17.891], [9.477, 3.044, 14.694], [5.655, 9.079, 13.38], [0.56, 7.425, 19.447], [1.267, 6.06, 14.716], [6.808, 1.406, 15.798], [9.679, 4.628, 14.008], [2.175, 4.928, 17.847], [0.258, 2.739, 15.844], [6.906, 6.328, 15.433], [6.939, 2.372, 12.875], [6.315, 1.9, 17.412], [4.003, 4.983, 19.722], [1.454, 0.929, 16.034], [4.115, 2.749, 14.759], [7.934, 10.399, 12.668], [7.352, 9.357, 13.934], [2.201, 7.7, 17.506]]}, "run_times": ["melt and quench of 2 cells with the learned potential PET-MAD, 64 runs (166 atoms): 2,081 to 5,269 s each on 4 vCPUs (AMD EPYC, Intel Xeon).", "r²SCAN relaxation, 128 runs (166 atoms): 111 to 739 s each on 16 vCPUs (AMD EPYC, Intel Xeon).", "HSE06 single point, 4 runs (166 atoms): 415 to 2,049 s each on 16 vCPUs (AMD EPYC, Intel Xeon)."]}